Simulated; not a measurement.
{"formula": "ThP2", "space_group": "Pnma", "property": "plasma frequency and Fermi velocity", "method": {"name": "r²SCAN", "program": "The DFT code and BoltzTraP2 26.3.1", "known_error": "In our tests on 28 metals, its plasma frequencies missed the measured ones by 13% in the median and were mostly too high, most of all in the magnets Fe and FeSn, at 1.7 and 2.6 times the measured."}, "notes": ["BoltzTraP2 interpolated the bands from 6460 irreducible k-points. The sums over the Fermi surface are at 300 K, without spin–orbit coupling. The plasma frequency is Drude's, unscreened. All electrons are taken to have one mean free path λ, which isn't calculated. Correlations that make electrons heavier are left out.", "The remaining notes are on the crystal's structure and ground state.", "A real form can lie above another if it is made at high pressure or temperature. DFT can also misrank two forms, as r²SCAN puts rutile above anatase, and hcp Co above bcc."], "caution": "Some of these results are doubtful; see the notes after them.", "structure": {"cell": {"a": 7.246, "b": 3.868, "c": 9.422}, "sites": [["Th", "4c", 0.2007, 0.25, 0.1533], ["P", "4c", 0.0825, 0.25, 0.4612], ["P", "4c", 0.1035, 0.25, 0.8396]], "relaxed_in": "r²SCAN", "starting_structure": "a calculated one from the Materials Project"}, "values": {"plasma_frequency_eV": 1.04, "rms_fermi_velocity_1e5_m_per_s": 3.11, "resistivity_times_mean_free_path_1e-16_ohm_m2": 157, "lowest_plasma_frequency_eV": 0.72, "highest_plasma_frequency_eV": 1.23, "resistivity_times_mean_free_path_along_best_axis_1e-16_ohm_m2": 112, "resistivity_times_mean_free_path_along_worst_axis_1e-16_ohm_m2": 278}, "ground_state": {"method": "r²SCAN", "program": "dft", "energy_above_hull_meV_per_atom": 29, "magnetic_order": "none"}, "notes_on_the_results": {"notes": ["The plasma frequency is 1.23 eV along a, 1.11 along b and 0.72 along c, with a root mean square of 1.04. On their own k-mesh, these sums have 0.095 states per eV and atom at the Fermi level.", "The resistivity times λ is 112 × 10⁻¹⁶ Ω m² along a, 152 along b and 278 along c, with a harmonic mean of 157.", "In this method it has few carriers, whose number rests on a slight overlap of the bands, so these figures are only rough.", "The remaining notes are on the crystal's structure and ground state.", "Another structure of this formula, one built by analogy with a form of UP₂, in space group I4mm, lies 16 meV per atom below the crystal."]}, "run_times": {"this_property": ["r²SCAN single point with band energies, 15 runs (12 atoms, 168 k-points): from 10 s (bands at 60 k-points) to 58 s (bands at 1,615 k-points) on 16 vCPUs (AMD EPYC), summing to 7.3 min.", "BoltzTraP2, band interpolation and Boltzmann transport, 5 runs (12 atoms, 4 bands): from 2 s (60 irreducible k-points) to 30 s (2,367 irreducible k-points) on 4 vCPUs (Intel Xeon), summing to 41 s.", "BoltzTraP2, band interpolation and Boltzmann transport (12 atoms, 4 bands, 6,460 irreducible k-points): 3.8 min on 32 vCPUs (AMD EPYC).", "Together these used 4.0 vCPU-hours."]}}